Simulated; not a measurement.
{"formula": "ZnWO4", "space_group": "P2/c", "property": "the elastic constants, and the bulk, shear and Young's moduli", "method": {"name": "small strains, starting from the crystal as relaxed in optB88-vdW", "program": "VASP 6.6.1", "run_in": "optB88-vdW", "as_run": ["VASP strained the relaxed crystal, in optB88-vdW."], "in_general": "The cell is strained slightly along each independent direction, its atoms are relaxed, and the elastic constants are read from the stresses, in the ground state's own method and magnetic order. The moduli are Hill's means for a dense polycrystal at 0 K. They say how a perfect crystal gives at first, and nothing of when it yields or breaks. Our DFT code, VASP or ABINIT gives the forces and stresses, and our own scripts fit the constants to them. Outside our DFT code they also relax the atoms, and they correct VASP's stress for its cutoff."}, "notes": ["VASP strained the relaxed crystal, in optB88-vdW."], "structure": {"cell": {"a": 4.698, "b": 5.774, "c": 4.957, "beta": 90.62}, "sites": [["Zn", "2e", 0, 0.1796, 0.25], ["W", "2f", 0.5, 0.6816, 0.25], ["O", "4g", 0.2442, 0.1237, 0.597], ["O", "4g", 0.2827, 0.3946, 0.0637]], "relaxed_in": "optB88-vdW", "starting_structure": "a measured one from the Crystallography Open Database"}, "values": {"bulk_modulus_in_GPa": 149, "shear_modulus_in_GPa": 52, "Young's_modulus_in_GPa": 139}, "notes_on_the_results": {"notes": ["Elastic constants in GPa (atoms relaxed under strains of about 1%, x along a and y in the plane of a and b): C₁₁ = 220, C₁₂ = 104, C₁₃ = 115, C₂₂ = 200, C₂₃ = 113, C₃₃ = 277, C₄₄ = 65.1, C₅₅ = 67.9, C₆₆ = 24.9, C₁₅ = 12.5, C₂₅ = 12.0, C₃₅ = 6.5, C₄₆ = −2.3.", "A polycrystal, by Hill's mean: bulk modulus 149 GPa, shear modulus 51.8 GPa, Young's modulus 139 GPa, Poisson's ratio 0.34."]}, "run_times": {"this_calculation": ["The learned potential PET-OMat, finite-difference Hessian to precondition DFT's relaxation, 9 runs (12 atoms): 9 to 11 s each on 4 vCPUs (AMD EPYC), summing to 92 s.", "VASP, optB88-vdW relaxation in a fixed cell for the elastic constants, 9 runs (12 atoms, 150 k-points): from 2.7 min (3 steps) to 8.7 min (5 steps) on 16 vCPUs, summing to 43 min.", "Together these used 12 vCPU-hours."]}}